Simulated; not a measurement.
{"formula": "Y5GaS9", "space_group": "P-1", "property": "surface energy and band edges", "of": {"face": "(1 1 -1)", "termination": "Y5S9, with 2 Ga at 1.36 Å beneath it as cut"}, "method": {"name": "r²SCAN+rVV10 on a slab, with HSE06 for the band edges that are marked so", "program": "dft", "known_error": "In our tests on ten faces, ionisation energies were on average 0.4 eV off in HSE06 and 0.8 in r²SCAN, and up to 1.1 and 1.7 too low (MgO), and seven faces' affinities 0.3 and 0.4 eV off on average, and up to 0.9 and 1.2; the surface energy is untested."}, "notes": ["The band edges are the crystal's own, and leave out the face's states in the gap.", "The cut breaks 7.2 Y–S (2.69 to 2.81 Å) bonds per nm², for the two new faces together.", "The slab is bare and stoichiometric. A learned potential (PET-OMat) chose its cut and starting positions, from which r²SCAN+rVV10 relaxed it, with its middle held. A reconstruction may have been missed.", "The remaining notes are on the crystal's structure and ground state.", "The gap in r²SCAN+rVV10 is typically 20 to 30% too narrow, by our tests."], "values": {"surface_energy_J_per_m2": 0.62, "ionisation_energy_eV": 5.83, "electron_affinity_eV": 3.6, "ionisation_energy_hse06_eV": 6.17, "electron_affinity_hse06_eV": 3.35, "gap_at_face_eV": 1.82, "filled_surface_states_above_valence_top_eV": 0.41, "tensile_surface_stress_averaged_over_directions_N_per_m": 0.6, "outer_atoms_move_out_from_slab_middle_A": {"S": {"least": -0.09, "greatest": 0.38}, "Y": {"least": -0.35, "greatest": -0.1}}}, "structure": {"cell": {"a": 7.938, "b": 10.174, "c": 10.308, "alpha": 106.14, "beta": 100.08, "gamma": 101.85}, "sites": [["Y", "2i", 0.0372, 0.1953, 0.4577], ["Y", "2i", 0.1359, 0.8557, 0.2214], ["Y", "2i", 0.2486, 0.4883, 0.0144], ["Y", "2i", 0.3118, 0.8191, 0.8756], ["Y", "2i", 0.3624, 0.1571, 0.7641], ["Ga", "2i", 0.379, 0.5963, 0.474], ["S", "2i", 0.0509, 0.6675, 0.9567], ["S", "2i", 0.0888, 0.9793, 0.813], ["S", "2i", 0.1406, 0.3228, 0.7382], ["S", "2i", 0.1927, 0.659, 0.606], ["S", "2i", 0.2279, 0.0036, 0.4929], ["S", "2i", 0.3323, 0.3528, 0.3995], ["S", "2i", 0.3484, 0.6772, 0.2839], ["S", "2i", 0.4171, 0.9919, 0.1534], ["S", "2i", 0.4812, 0.334, 0.0371]], "relaxed_in": "r²SCAN+rVV10", "starting_structure": "a guess, made by putting other elements into another crystal's structure, and relaxing or resizing it with learned potentials", "slab": {"atoms": 90, "thickness_A": 16.4, "surface_cell": {"a": 11.86, "b": 12.31, "gamma": 108.5}}}, "ground_state": {"method": "r²SCAN+rVV10", "program": "dft", "energy_above_hull_meV_per_atom": 30, "magnetic_order": "none"}, "run_times": {"this_property": ["The learned potential PET-OMat, first guess at the structure, which DFT may not use (30 atoms): 9 s on 4 vCPUs (Intel Xeon).", "The learned potential PET-OMat, screening and relaxations of candidate slabs, 4 runs: from 2.0 min (at most 128 atoms, 1 face) to 11 min (at most 200 atoms, 4 faces) on 16 vCPUs, summing to 25 min.", "r²SCAN+rVV10 relaxation in a fixed cell, 8 runs (cell with vacuum): from 23 s (60 atoms, 6 k-points, 5 steps) to 1.8 min (90 atoms, 6 k-points, 5 steps) on 16 vCPUs, summing to 7.1 min.", "r²SCAN+rVV10 single point, 19 runs: from 5 s (30 atoms, 18 k-points) to 3.4 min (60 atoms, 168 k-points) on 16 vCPUs, summing to 16 min.", "r²SCAN+rVV10 single point (180 atoms, 24 k-points, cell with vacuum): 15 min on 32 vCPUs (Intel Xeon).", "r²SCAN+rVV10 single point with band energies, 6 runs: from 4 s (30 atoms, 12 k-points, bands at 1 k-point) to 3.2 min (90 atoms, 6 k-points, bands at 17 k-points, cell with vacuum) on 16 vCPUs, summing to 9.6 min.", "HSE06 single point (30 atoms, 12 k-points): 38 s on 32 vCPUs (Intel Xeon).", "HSE06 single point, 4 runs (60 atoms, cell with vacuum): from 1.9 min (2 k-points) to 3.9 min (4 k-points) on 16 vCPUs (Intel Xeon), summing to 12 min.", "Together these used 27 vCPU-hours.", "These runs were for 5 cuts of its faces together."]}}